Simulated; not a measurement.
{"subject": "a clean grain boundary", "material": "W (bcc)", "boundary": "Σ19 (116)[1-10] symmetric tilt boundary", "method": "Plane-wave PAW DFT in our DFT code, at 0 K, without vibrations or spin–orbit coupling. The cell is a periodic bicrystal of 50 atoms, with two equivalent boundaries about 13 Å apart. r²SCAN relaxed its atoms (to 0.01 eV/Å, from a shaken start in place of the program's test for saddles) and its third vector, with the other two held at r²SCAN's bulk lattice. The boundary's energy is the bicrystal's excess over the perfect crystal, on the same k-points in the plane. The work of separation is the energy to part one boundary into two faces in the same repeat, so it has no plastic work and no larger reconstruction. The faces are as the cut leaves them, and may keep part of the boundary. r²SCAN relaxed the faces on a coarser mesh, and their energy is on the bicrystal's. The values in PBEsol and RPBE are single points on r²SCAN's structures, scaled evenly to each method's own bulk volume. The bicrystal's mesh has 120 k-points, a Gaussian smearing of 0.15 eV is extrapolated to none, and the smooth cutoff's middle is 450 eV in r²SCAN, 450 eV in PBEsol and 450 eV in RPBE. The search for lower electronic states was on for these energies.", "search": "Potentials only proposed the structures. 2,143 trials, many with annealing, varied the grains' slide and the boundary's number of atoms, in repeats of up to 3 coincidence cells. Most ran on the learned potential NEP89, and the learned potential PET-MAD ranked the best. The first two searches, which were independent, ended on the same energy. r²SCAN relaxed 5 candidates, and this is the lowest that ended soundly, or the simplest within 0.003 J/m² plus 0.7% of it. The cut is the weakest that the potential found among 32 flat and wavy ones.", "lab_check": "This sort missed its lab check, of clean boundaries in metals. The median of three of our higher-energy boundaries stood for a polycrystal. The energies were measured hot, and ours are at 0 K. Works of separation are unchecked.", "our_tests": "These are of samples from all our crystals. Of 62 boundaries searched again, about three times as long and from other seeds, 4 fell by 3 to 5% in energy and no other by over 1%. In 30, grains 1.7 times as thick changed the energy by 1.3% on average (at most 6.5%), and the excess volume by 0.03 Å (10% of its mean). Relaxing 13 again, with no symmetry and the program's own tolerances and test for saddles, left 12 within 0.5%, while one grain of the other transformed. On six, VASP's r²SCAN was within 3% of our DFT code's in the work of separation, and in the energy within 4%, or 0.003 J/m² for a twin of 0.02.", "geometry": {"relation": "The upper grain is the lower one turned by 180° about the boundary's normal.", "disorientation_deg": 26.5, "lower_grain's_directions": {"x": "[1-10]", "y": "[33-1]"}, "r²SCAN_lattice_constants_A": [3.169, 3.169, 3.169], "in_series": ["symmetric tilt about [1-10], at 26.5° (the tilt angle, which is 0° on (001))"]}, "boundary_energy_J_m2": {"r²SCAN": 2.741, "PBEsol": 2.633, "RPBE": 2.435}, "work_of_separation_J_m2": {"r²SCAN": 5.56, "PBEsol": 5.76, "RPBE": 4.85}, "agreement": "The methods agree on the sign of the boundary's energy, and span 11% of r²SCAN's value. The methods agree on the sign of the work of separation, and span 16% of r²SCAN's value.", "r²SCAN_form": {"about": "A bond joins atoms within 3.83 Å. An atom is disturbed if its nearest shells, of twelve or more atoms, lie, as a root mean square, over a tenth of the shortest bond from their places in either grain. A hole's radius is the distance from its middle to the nearest nucleus. Counts are for one boundary.", "excess_volume_A3_per_A2": 0.34, "repeat_in_coincidence_cells": 1, "repeat's_area_A2": 31.0, "the_boundary's_plane_is": "no mirror or glide plane", "disturbed_atoms_per_nm2": 32.3, "net_bonds_missing_per_nm2": 12.9, "bonds_cut_in_separation_per_nm2": 51.7, "shortest_distances_A": {"bicrystal": {"W–W": 2.58}, "bulk": {"W–W": 2.74}}, "roomiest_hole's_radius_A": {"bicrystal": 2.26, "bulk": 1.77}}, "r²SCAN_sites": {"about": "The 12 most disturbed of the boundary's unlike sites, and then the bulk's.", "columns": ["element", "height_over_the_boundary_A", "in_each_repeat", "bonds", "shortest_bond_A", "mean_bond_A", "voronoi_volume_A3", "bader_charge_e"], "rows": [["W", -0.45, 1, 11, 2.58, 2.77, 15.0, -0.26], ["W", 0.91, 1, 13, 2.63, 2.96, 16.1, -0.16], ["W", -1.02, 1, 15, 2.65, 3.18, 20.1, 0.14], ["W", -0.47, 1, 14, 2.76, 2.99, 17.4, 0.02], ["W", 1.66, 1, 13, 2.66, 3.02, 18.7, 0.07], ["W", -1.85, 1, 13, 2.65, 2.9, 16.1, 0.01], ["W", 1.13, 1, 14, 2.58, 2.98, 16.9, 0.02], ["W", -2.66, 1, 13, 2.65, 2.92, 16.6, -0.03], ["W", 2.31, 1, 13, 2.67, 2.91, 16.6, 0.09], ["W", 3.23, 1, 13, 2.67, 2.9, 16.2, -0.06], ["W", -2.21, 1, 14, 2.58, 2.94, 16.1, 0.03], ["W", -3.31, 1, 14, 2.69, 2.92, 15.8, 0.06], ["W", "bulk", null, 14, 2.74, 2.93, 15.9, 0.0]]}, "r²SCAN_other_forms": [{"repeat_in_coincidence_cells": 2, "boundary_energy_J_m2": 2.838, "excess_volume_A3_per_A2": 0.27}, {"repeat_in_coincidence_cells": 2, "boundary_energy_J_m2": 2.845, "excess_volume_A3_per_A2": 0.29}], "r²SCAN_structure": {"about": "The relaxed bicrystal, in Cartesian Å. One boundary lies at z = 13.19, and the other at about 0.", "cell": [[4.482, 0.0, 0.0], [0.0, 6.907, 0.0], [0.0, 0.0, 26.375]], "atoms": ["W 3.36 4.74 0.91", "W 1.12 0.15 1.13", "W 3.36 2.19 1.66", "W 1.12 4.37 2.31", "W 3.36 6.62 2.75", "W 1.12 1.86 3.23", "W 3.36 4.02 3.82", "W 1.12 6.23 4.28", "W 3.36 1.50 4.81", "W 1.12 3.68 5.33", "W 3.36 5.86 5.84", "W 1.12 1.13 6.34", "W 3.36 3.32 6.86", "W 1.12 5.50 7.39", "W 3.36 0.77 7.89", "W 1.12 2.97 8.38", "W 3.36 5.14 8.94", "W 1.12 0.40 9.43", "W 3.36 2.62 9.88", "W 1.12 4.78 10.53", "W 3.36 6.90 10.98", "W 1.12 2.25 11.34", "W 3.36 4.48 12.17", "W 1.12 6.60 12.72", "W 3.36 1.89 12.73", "W 1.12 2.17 14.10", "W 3.36 6.76 14.32", "W 1.12 4.72 14.85", "W 3.36 2.54 15.50", "W 1.12 0.29 15.94", "W 3.36 5.05 16.42", "W 1.12 2.89 17.01", "W 3.36 0.68 17.47", "W 1.12 5.41 17.99", "W 3.36 3.23 18.51", "W 1.12 1.05 19.02", "W 3.36 5.77 19.53", "W 1.12 3.59 20.05", "W 3.36 1.41 20.58", "W 1.12 6.14 21.08", "W 3.36 3.94 21.56", "W 1.12 1.77 22.13", "W 3.36 6.51 22.62", "W 1.12 4.29 23.07", "W 3.36 2.12 23.72", "W 1.12 0.00 24.16", "W 3.36 4.65 24.53", "W 1.12 2.42 25.36", "W 3.36 0.31 25.90", "W 1.12 5.02 25.92"]}, "run_times": ["search for the boundary's low forms, on the learned potential NEP89 (in LAMMPS) and the learned potential PET-MAD, 2 runs: 479 to 501 s each on 16 vCPUs (AMD EPYC).", "r²SCAN relaxation of the bulk, in our DFT code (1 atoms): 18 s on 16 vCPUs (AMD EPYC).", "r²SCAN relaxation of one form of the boundary, with single points of it and of the perfect crystal, in our DFT code, 5 runs (50 to 100 atoms): 138 to 361 s each on 16 vCPUs (AMD EPYC).", "search for the boundary's lowest vacancy and self-interstitial, on the search's potentials (100 atoms): 52 s on 16 vCPUs (AMD EPYC).", "r²SCAN relaxation of the boundary's supercell, in our DFT code, 3 runs (100 to 102 atoms): 55 to 91 s each on 16 vCPUs (AMD EPYC).", "search for the weakest cut, on the learned potential PET-MAD (50 atoms): 22 s on 16 vCPUs (AMD EPYC).", "r²SCAN relaxation and single point of the cleaved cell, in our DFT code (50 atoms): 492 s on 16 vCPUs (AMD EPYC).", "r²SCAN single points of the bicrystal and the perfect crystal, in our DFT code, 2 runs (50 to 98 atoms): 637 to 2,048 s each on 16 vCPUs (AMD EPYC).", "PBEsol relaxation of the bulk, in our DFT code (1 atoms): 13 s on 16 vCPUs (AMD EPYC).", "PBEsol single points of the bicrystal and the perfect crystal, in our DFT code (50 atoms): 434 s on 16 vCPUs (AMD EPYC).", "PBEsol single point of the cleaved cell, in our DFT code (50 atoms): 295 s on 16 vCPUs (AMD EPYC).", "RPBE relaxation of the bulk, in our DFT code (1 atoms): 14 s on 16 vCPUs (AMD EPYC).", "RPBE single points of the bicrystal and the perfect crystal, in our DFT code (50 atoms): 569 s on 16 vCPUs (AMD EPYC).", "RPBE single point of the cleaved cell, in our DFT code (50 atoms): 507 s on 16 vCPUs (AMD EPYC).", "r²SCAN single points of the bicrystal and the perfect crystal, in our DFT code (100 atoms): 905 s on 32 vCPUs (AMD EPYC)."]}